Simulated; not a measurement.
{"formula": "Mg2Si", "space_group": "Pnma", "property": "surface energy and work function", "of": {"face": "(1 0 0)", "termination": "Mg, with Mg at 0.76 Å and 2 Si at 1.53 Å beneath it as cut"}, "method": {"name": "r²SCAN on a slab", "program": "dft", "known_error": "In our r²SCAN tests, work functions were 0.2 eV too low on average and up to 0.7 (37 faces of 16 crystals), and five elements' mean surface energies within 21% of measurement; compounds' are untested."}, "notes": ["The surface stress is rough: in our test on one face of a metal, it went from 0.8 to 1.9 N/m with the mesh and the thickness.", "The slab is bare and stoichiometric. A learned potential (PET-OMat) chose its cut and starting positions, from which r²SCAN relaxed it. A reconstruction may have been missed, and no other thickness was tried."], "values": {"surface_energy_J_per_m2": 0.74, "work_function_eV": 3.11, "tensile_surface_stress_averaged_over_directions_N_per_m": 0.4, "outer_atoms_move_out_from_slab_middle_A": {"Mg": -0.49}}, "structure": {"cell": {"a": 6.993, "b": 4.197, "c": 7.99}, "sites": [["Mg", "4c", 0.0318, 0.25, 0.166], ["Mg", "4c", 0.1402, 0.25, 0.5613], ["Si", "4c", 0.253, 0.25, 0.876]], "relaxed_in": "r²SCAN", "starting_structure": "a calculated one from the Open Quantum Materials Database", "slab": {"atoms": 24, "thickness_A": 14.0, "surface_cell": {"a": 4.2, "b": 7.99, "gamma": 90.0}}}, "ground_state": {"method": "r²SCAN", "program": "dft", "energy_above_hull_meV_per_atom": 89, "magnetic_order": "none"}, "notes_on_the_results": {"notes": ["The cut breaks 23.9 Mg–Mg (3.03 to 3.29 Å) and 17.9 Mg–Si (2.75 to 2.91 Å) bonds per nm², besides 6.0 Mg–Mg (3.41 Å) contacts, for the two new faces together.", "The remaining notes are on the crystal's structure and ground state.", "The crystal lies 89 meV per atom above another structure of this formula, a measured one (COD 1537740) in space group Fm-3m."]}, "run_times": {"this_property": ["The learned potential PET-OMat, first guess at the structure, which DFT may not use (12 atoms): 9 s on 4 vCPUs (AMD EPYC).", "The learned potential PET-OMat, screening and relaxations of candidate slabs, 3 runs (at most 112 atoms): from 42 s (1 face) to 4.4 min (13 faces) on 16 vCPUs (AMD EPYC), summing to 6.0 min.", "r²SCAN relaxation in a fixed cell, 3 runs (24 atoms, cell with vacuum): from 15 s (45 k-points, 4 steps) to 30 s (54 k-points, 4 steps) on 16 vCPUs (AMD EPYC), summing to 62 s.", "r²SCAN single point, 6 runs: from 11 s (12 atoms, 910 k-points) to 29 s (24 atoms, 104 k-points, cell with vacuum) on 16 vCPUs, summing to 1.8 min.", "Together these used 2.4 vCPU-hours.", "These runs were for 3 cuts of its faces together."]}}